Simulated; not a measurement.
{"formula": "V5Sn", "space_group": "Cmmm", "property": "magnetic ordering temperature, exchange couplings and magnons", "method": {"name": "r²SCAN linear response, with a classical Monte Carlo", "program": "The DFT code and UppASD 6.0.2"}, "notes": ["The spins are turned slightly, with all the electrons free to relax, and the energy is mapped on E = −Σ J e·e over pairs of unit vectors, so a positive J favours parallel spins.", "The model leaves out anisotropy, which can hold a collinear order against a small gain.", "The Curie–Weiss temperature is much rougher than an ordering temperature, and can have the wrong sign where couplings compete.", "A coupling's neighbours are the number of such pairs that an atom of its first site has, on average.", "An element's sites are numbered as they come in the structure.", "The values leave out spin–orbit coupling."], "caution": "Some of these results are doubtful; see the notes after them.", "structure": {"cell": {"a": 4.355, "b": 12.629, "c": 3.191}, "sites": [["V", "2a", 0, 0, 0], ["V", "4i", 0, 0.319, 0], ["V", "4j", 0, 0.163, 0.5], ["Sn", "2c", 0.5, 0, 0.5]], "relaxed_in": "r²SCAN", "starting_structure": "a calculated one from the Alexandria database"}, "values": {"neel_temperature_K": null, "mean_field_temperature_K": null, "curie_weiss_temperature_K": 126, "model_keeps_the_order": false, "magnon_bandwidth_meV": null, "mean_spins_by_hirshfeld_partitioning_μB": {"V1": 0.89, "V2": 1.05}, "chief_couplings": [{"pair": "V2–V2", "distance_Å": 2.79, "neighbours": 2, "spins": "opposed", "J_meV": -17.7}, {"pair": "V2–V2", "distance_Å": 3.19, "neighbours": 2, "spins": "opposed", "J_meV": -2.9}, {"pair": "V2–V2", "distance_Å": 4.24, "neighbours": 4, "spins": "parallel", "J_meV": 4.5}, {"pair": "V2–V2", "distance_Å": 4.57, "neighbours": 1, "spins": "parallel", "J_meV": 10.6}, {"pair": "V1–V2", "distance_Å": 3.16, "neighbours": 4, "spins": "opposed", "J_meV": 2.6}, {"pair": "V1–V2", "distance_Å": 4.03, "neighbours": 2, "spins": "parallel", "J_meV": 17.6}, {"pair": "V1–V2", "distance_Å": 4.49, "neighbours": 8, "spins": "parallel", "J_meV": 5.5}, {"pair": "V1–V1", "distance_Å": 3.19, "neighbours": 2, "spins": "opposed", "J_meV": 8.3}, {"pair": "V1–V1", "distance_Å": 4.36, "neighbours": 2, "spins": "parallel", "J_meV": 11.1}]}, "ground_state": {"method": "r²SCAN", "program": "dft", "energy_above_hull_meV_per_atom": null, "magnetic_order": "antiferromagnetic"}, "notes_on_the_results": {"notes": ["In this calculation it is a metal. The spins of V1 and V2 are given the atoms' own moments, by Hirshfeld's partitioning, since the DFT code's figure for the moment that turns with each is much smaller, or of the other sign. The magnons depend on that choice, and are rough.", "All of one atom's couplings add up to: V1 +42.2, V2 +98.1 meV. In such a sum each counts as positive where it favours this order. The model fades them out between 12 and 24 Å, and each sum is of the faded ones, though the chief couplings are given whole. Couplings that aren't listed change these sums markedly. In the model, parallel spins lie 19 meV per spin above this order, with the structure held.", "Cooled in UppASD, the model ends in a spiral or canted state, 8.4 meV per spin below this order. That gain is 17.4% of the cooled state's energy. In that state the V2–V2 pairs at 2.79 Å that are opposed in this order have a mean cosine of −0.16, and the V1–V2 pairs at 4.49 Å that are parallel in this order have a mean cosine of +0.36.", "In a classical Monte Carlo (UppASD) the cooled state orders at 319 K, against 410 K in mean field. Since that state isn't the collinear order that was calculated, neither of its temperatures is given as a value. Couplings from small turns may not hold so far from the calculated order, so they suggest only that turning some spins would lower it. Moments this small change their size as they turn, which the model leaves out, so the temperatures may be wrong by a factor of two or more.", "The response is on a k-mesh of 576 points, with a smearing of 0.1 eV.", "A metal's distant couplings converge slowly. In our test on 142 metals of up to 16 atoms, by the force theorem, a k-mesh 1.5 times as fine, with the couplings faded out by 36 Å, changed the mean-field temperature by a median 1%. It changed those stiffnesses and magnon speeds that we would give as values by a median 3%, and one in ten by over 14%, and it reversed the order's stability against small turns in 9 of the metals.", "The remaining notes are on the crystal's structure and ground state.", "The energy above the hull isn't given, since it didn't pass our checks.", "DFT often gives a metal weak moments that the real one lacks, so this one's may not be real."]}, "run_times": {"this_property": ["r²SCAN single point (12 atoms, 96 k-points, spin-polarised, light settings): 11 s on 4 vCPUs (AMD EPYC).", "r²SCAN single point with exchange couplings (12 atoms, 576 k-points, spin-polarised): 24 min on 16 vCPUs (Intel Xeon).", "UppASD, classical Heisenberg Monte Carlo temperature scan with the model's ground state (6 spins and 5,878 couplings per cell, supercells of some thousands of spins): 9.0 min on 4 vCPUs (AMD EPYC).", "Together these used 7.0 vCPU-hours."]}}